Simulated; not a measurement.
{"title": "Electromigration barriers: the Ni adatom on NiSi2(331)", "crystal": {"formula": "NiSi2", "structure": "fluorite", "space group": "Fm-3m (225)", "note": "Which defect holds an excess of Si is unsure. ", "r²SCAN conventional cell's edges in Å, and its angles": [5.386, 5.386, 5.386, 90.0, 90.0, 90.0]}, "face": "An ideal cut, bare and relaxed, with no search for a reconstruction or segregation. It has Ni and Si outermost. Of this plane's 3 ideal cuts it's the lowest in r²SCAN, at the exact composition. Those cuts are all between whole layers. A face with only part of its top layer wasn't among them, and can be lower.", "method": "Plane-wave PAW DFT, in a periodic slab of 69 atoms, 8.8 Å thick, with its lowest layers held, about 15 Å of vacuum and a dipole correction, at the perfect crystal's lattice at 0 K, with no spin–orbit coupling or zero-point energy. The learned potential PET-MAD proposed the starting structures, and gives none of the values. Structures and vibrations are r²SCAN's, without spin, with 0.25 eV of Gaussian smearing and k-points about 0.21 Å⁻¹ apart. Energies are single points on an interpolated mesh that is twice as fine, extrapolated from 0.15 eV of smearing to none, each with a search for lower electronic and magnetic states at 0.31 Å⁻¹. PBEsol and RPBE take those structures, scaled to their own volumes of the crystal. The smooth cutoff's middle is 480 eV in r²SCAN and 360 eV in the others. The vibrations of form 2 and the saddle of hop 6 were run separately, in 9 minutes on an H100, and aren't among its listed runs.", "lab_check": "This method missed its lab check. The main method differed from 11 measured barriers of a metal's own adatom, on faces of Al, Cu, Ir, Rh and W, by 22% on average (9 too high), and gave no value for 1 more. Our limit for passing is 20%. Vacancies, formation energies and compounds' faces are unchecked.", "our_tests": "In r²SCAN, on pure metals, larger slabs moved 47 defects' easiest barriers on average by 5% of their mean size (0.29 eV at most, and 8 by over 10%), their formation energies by 10% (0.22 eV, and 22), and 39 activation energies by 4% (0.28 eV, and 7). Denser k-points moved barriers and activation energies by under 1% on average, and δD's prefactor by up to twofold. Compounds' faces weren't tested so. A search can miss a lower form or route. ", "about": "As this defect travels it carries 1 Ni atom with it. A migration barrier is the highest saddle of the lowest route found on which the defect advances without end, over the lowest form that has the same atoms, which needn't lie on that route. How much it carries depends on its number too, so the activation energy adds its formation energy, with atoms taken from or given to the bulk. That is an effective energy at 300 °C, with the chemical potentials that the bulk's single defects set at the exact composition. δD is its number per area in equilibrium, with its vibrations' entropy, times its diffusion coefficient and an atom's volume, on a terrace with no steps or thermal expansion. Neither δD nor the activation energy is given where it forms for under 0.15 eV in this slab, since a face with so cheap a defect wouldn't stay as it was cut. Rates are from classical harmonic transition-state theory, with the forms in equilibrium with each other, and are poor for barriers under about 0.15 eV. All methods use r²SCAN's vibrations of all the free atoms, in which any mode under 0.8 THz counts as that, but for a saddle's unstable one. Diffusion is that of a walk on the listed hops. A hop with no prefactor of its own takes that of r²SCAN's limiting one, and a form with no vibrations of its own takes the entropy of r²SCAN's lowest. The walk's count of parallel paths can be threefold off. The temperatures stand for a working chip, an accelerated test and the hottest step in making its wiring, at zero pressure. The current's force isn't calculated here. Lengths are in Å, volumes in Å³, charges in e and moments in μB. Bader charges are rough, and are left out where the program found their basins unstable.", "search": {"about": "The potential tried the extra atom's hops, alone and in exchange with a neighbour. The defect could have at most two further misplaced atoms or empty sites, within about 5 Å, and no deeper than 1.6 Å. That width left out its displaced neighbours. A second search, from another seed, went on from the first. It sought no saddle over 7 eV. r²SCAN screened the likely hops by single points, and refined the lowest routes by climbing-image elastic bands.", "on the potential": {"forms": 15, "elastic bands": 696}, "in r²SCAN": {"single points": 47, "relaxations": 9, "elastic bands": 15}}, "supercell": [[5.7128, -8.3005, 0.0], [5.7128, 8.3005, 0.0], [0.0, 0.0, 24.0]], "top layers of the clean face, in r²SCAN": {"Si": {"mean Bader charge": 0.29}, "Ni": {"mean Bader charge": -0.81}}, "forms, with energies over each method's lowest": [{"form": 1, "energy, eV": {"r²SCAN": 0.0, "PBEsol": 0.0, "RPBE": 0.0}, "in r²SCAN": {"parts": [{"part": "Ni adatom", "height over the top": 0.15, "straight beneath": "Si, 5.6 down", "neighbours": {"Si": "1 at 2.16, 2 at 2.28, 1 at 2.32", "Ni": "2 at 2.55, 1 at 2.56"}, "Bader charge": -0.34}], "structure": {"elements, in order": "Si18Ni12Si27Ni13", "positions": [[9.5214, -2.1843, 6.8089], [1.9043, 0.4369, 7.4267], [7.6171, -5.2424, 8.0446], [7.6171, -2.6212, 8.6624], [0.0, 0.0, 9.2802], [3.8085, 2.6212, 9.8981], [1.9043, -2.1843, 6.8089], [5.7128, 0.4369, 7.4267], [5.7128, 3.0581, 8.0446], [5.7128, 5.6793, 8.6624], [3.8085, 0.0, 9.2802], [7.6171, 2.6212, 9.8981], [5.7128, -2.1843, 6.8089], [9.5214, 0.4369, 7.4267], [3.8085, -5.2424, 8.0446], [3.8085, -2.6212, 8.6624], [7.6171, 0.0, 9.2802], [5.7128, -5.6793, 9.8981], [7.6171, -3.4949, 6.5], [3.8085, 1.7475, 7.7357], [9.5214, -1.3106, 8.9713], [7.6171, -4.3687, 10.207], [5.7128, 4.8056, 6.5], [7.6171, 1.7475, 7.7357], [1.9043, -1.3106, 8.9713], [5.7128, 3.9318, 10.207], [3.8085, -3.4949, 6.5], [5.7128, -6.553, 7.7357], [5.7128, -1.3106, 8.9713], [3.8085, -4.3687, 10.207], [3.8085, 5.2382, 10.5168], [9.5212, -0.4241, 11.1347], [1.8992, 2.2255, 11.7989], [7.6146, -3.4886, 12.4067], [7.6147, -0.8859, 13.0025], [3.8079, 1.7059, 13.4734], [3.8071, 4.5097, 14.4042], [9.5208, -1.3569, 14.8552], [1.8926, 1.2209, 15.4148], [7.6157, 5.238, 10.4942], [1.8923, -0.4258, 11.1098], [5.7172, 2.2255, 11.7989], [5.7145, 4.812, 12.4062], [5.7142, 7.4145, 13.0026], [7.6191, 1.7902, 13.6886], [7.6184, 4.488, 14.2875], [1.8968, -1.378, 14.8353], [5.7237, 1.2206, 15.4154], [5.714, -3.0624, 10.4943], [5.7244, -0.4257, 11.1098], [9.5211, 2.2317, 11.8075], [3.8082, -3.4905, 12.3989], [3.8081, -0.8987, 12.9517], [5.7096, -6.5103, 13.6887], [5.7102, -3.8127, 14.2872], [5.7194, -1.3778, 14.8354], [9.5208, 1.2531, 15.3609], [3.8083, 0.8802, 11.3924], [9.5209, -2.1832, 12.6235], [7.6072, -5.178, 13.9395], [5.7125, 8.2672, 15.0663], [7.6198, 0.9018, 11.4679], [1.9044, -2.1673, 12.5769], [5.7216, 3.1227, 13.9394], [3.8081, -0.05, 14.9919], [5.7096, -7.3988, 11.468], [5.7119, -2.1672, 12.577], [3.808, -5.1689, 13.9474], [7.6166, -0.0333, 15.0663], [3.8082, 2.4637, 15.4916]]}}}, {"form": 2, "energy, eV": {"r²SCAN": 0.17, "PBEsol": 0.02, "RPBE": 0.15}, "in r²SCAN": {"parts": [{"part": "Ni adatom", "straight beneath": "Si, 5.7 down", "neighbours": {"Si": "1 at 2.28, 1 at 2.32, 2 at 2.35, 2 at 2.37", "Ni": "1 at 2.59, 1 at 2.63, 2 at 2.65"}}], "its vibrations' entropy over form 1's, in k": 1.7, "its share of these defects at 300 °C": 0.16}}, {"form": 3, "energy, eV": {"r²SCAN": 0.77, "PBEsol": 0.54, "RPBE": 0.65}, "in r²SCAN": {"parts": [{"part": "Ni adatom", "height over the top": -2.2, "straight beneath": "Si, 5.7 down", "neighbours": {"Si": "2 at 2.30, 2 at 2.42, 2 at 2.45, 1 at 2.50, 1 at 2.62", "Ni": "2 at 2.60, 1 at 2.66, 3 at 2.77"}}]}}, {"form": 4, "energy, eV": {"r²SCAN": 1.31, "PBEsol": 1.2, "RPBE": 1.03}, "in r²SCAN": {"parts": [{"part": "Ni on Si's site", "site's depth under the top": 0.0}, {"part": "Si adatom", "height over the top": 0.48, "straight beneath": "Si, 5.9 down", "neighbours": {"Ni": "1 at 2.32, 1 at 2.68, 1 at 2.72, 1 at 2.95", "Si": "1 at 2.46, 2 at 2.52"}}], "the parts' distances from each other, from an antisite's lattice site": [2.29]}}, {"form": 5, "energy, eV": {"r²SCAN": 1.32, "PBEsol": 1.3, "RPBE": 1.07}, "in r²SCAN": {"parts": [{"part": "Ni on Si's site", "site's depth under the top": 0.0}, {"part": "Si adatom", "height over the top": 1.28, "straight beneath": "Si, 5.5 down", "neighbours": {"Ni": "1 at 2.18, 2 at 2.45", "Si": "1 at 2.34"}}], "the parts' distances from each other, from an antisite's lattice site": [1.78]}}, {"form": 6, "energy, eV": {"r²SCAN": 1.41, "PBEsol": 1.4, "RPBE": 1.17}, "in r²SCAN": {"parts": [{"part": "Ni on Si's site", "site's depth under the top": 0.5}, {"part": "Si adatom", "height over the top": 1.28, "straight beneath": "Si, 5.5 down", "neighbours": {"Ni": "1 at 2.19, 2 at 2.46", "Si": "1 at 2.30"}}], "the parts' distances from each other, from an antisite's lattice site": [2.02]}}], "hops, with energies likewise": [{"hop": 1, "from form": 5, "to form": 3, "moves": ["Ni goes 1.83 Å, from Si's site to off the sites", "Si goes 1.63 Å, from off the sites to Si's site"], "saddle, eV": {"r²SCAN": 1.44, "PBEsol": 1.33, "RPBE": 1.18}}, {"hop": 2, "from form": 6, "to form": 2, "moves": ["Ni goes 2.24 Å, from Si's site to off the sites", "Si goes 1.93 Å, from off the sites to Si's site"], "saddle, eV": {"r²SCAN": 1.64, "PBEsol": 1.65, "RPBE": 1.39}, "r²SCAN Vineyard prefactor from form 1, THz": 9.3}, {"hop": 3, "from form": 2, "to form": 2, "moves": ["Ni goes 3.81 Å"], "saddle, eV": {"r²SCAN": 1.66, "PBEsol": 1.72, "RPBE": 1.33}, "r²SCAN Vineyard prefactor from form 1, THz": 2.6}, {"hop": 4, "from form": 3, "to form": 4, "moves": ["Si goes 2.28 Å, from Si's site to off the sites", "Ni goes 2.03 Å, from off the sites to Si's site"], "saddle, eV": {"r²SCAN": 1.82, "PBEsol": 1.62, "RPBE": 1.54}}, {"hop": 5, "from form": 2, "to form": 1, "moves": ["Ni goes 3.91 Å"], "saddle, eV": {"r²SCAN": 1.82, "PBEsol": 1.82, "RPBE": 1.55}}, {"hop": 6, "from form": 3, "to form": 6, "moves": ["Ni goes 2.43 Å, from off the sites to Si's site", "Si goes 1.86 Å, from Si's site to off the sites"], "saddle, eV": {"r²SCAN": 1.87, "PBEsol": 1.71, "RPBE": 1.58}, "r²SCAN Vineyard prefactor from form 1, THz": 28.0}, {"hop": 7, "from form": 5, "to form": 1, "moves": ["Ni goes 2.4 Å, from Si's site to off the sites", "Si goes 1.74 Å, from off the sites to Si's site"], "saddle, eV": {"r²SCAN": 2.06, "PBEsol": 2.08, "RPBE": 1.75}, "r²SCAN Vineyard prefactor from form 1, THz": 21.0}], "directions": {"along [-110]": {"the hops in one period of r²SCAN's route, each in some orientation and sense": [2, 2], "limiting hop": {"r²SCAN": 2, "PBEsol": 2, "RPBE": 3}, "migration barrier, eV": {"r²SCAN": 1.64, "PBEsol": 1.65, "RPBE": 1.33, "spread": "0.32 eV, or 21% of their mean size"}, "form 1 isn't on this route, whose barrier from its own lowest form is, in eV": {"r²SCAN": 1.47, "PBEsol": 1.63, "RPBE": 1.24}, "activation energy, with its formation, eV": {"r²SCAN": 2.99, "PBEsol": 2.6, "RPBE": 2.17, "spread": "0.83 eV, or 32% of their mean size"}, "rates": {"r²SCAN unstable mode, i THz": 2.8, "r²SCAN Vineyard prefactor from form 1, in the fixed cell, THz": 9.3, "prefactor in a method with another limiting hop or lowest form, from r²SCAN's vibrations of those, as used, THz": {"RPBE": 2.6}, "log10 of the passages over one such saddle each way, per second, over the number of defects in the lowest form": {"100 °C": {"r²SCAN": -9.2, "PBEsol": -9.3, "RPBE": -5.5, "spread": 3.8}, "300 °C": {"r²SCAN": -1.4, "PBEsol": -1.6, "RPBE": 0.7, "spread": 2.3}, "400 °C": {"r²SCAN": 0.7, "PBEsol": 0.6, "RPBE": 2.5, "spread": 1.9}}}, "log10 of the defect's own diffusion coefficient at 300 °C, in cm²/s": {"r²SCAN": -16.5, "PBEsol": -17.3, "RPBE": -14.0}, "log10 of δD, in cm³/s": {"100 °C": {"r²SCAN": -48.7, "PBEsol": -44.8, "RPBE": -38.8, "spread": 9.9}, "300 °C": {"r²SCAN": -34.6, "PBEsol": -32.4, "RPBE": -28.3, "spread": 6.3}, "400 °C": {"r²SCAN": -30.7, "PBEsol": -29.0, "RPBE": -25.5, "spread": 5.2}}, "limiting saddle, in r²SCAN": {"moving atoms": [{"element": "Ni", "off the straight line": 0.28, "neighbours": {"Si": "1 at 2.15, 1 at 2.23, 1 at 2.40", "Ni": "1 at 2.37, 1 at 2.40"}, "Bader charge": -0.27}, {"element": "Si", "off the straight line": 0.06, "neighbours": {"Ni": "1 at 2.15, 1 at 2.31, 1 at 2.42", "Si": "1 at 2.30"}, "Bader charge": 0.38}], "structure": {"elements, in order": "Si18Ni12Si27Ni13", "positions": [[9.5214, -2.1843, 6.8089], [1.9043, 0.4369, 7.4267], [7.6171, -5.2424, 8.0446], [7.6171, -2.6212, 8.6624], [0.0, 0.0, 9.2802], [3.8085, 2.6212, 9.8981], [1.9043, -2.1843, 6.8089], [5.7128, 0.4369, 7.4267], [5.7128, 3.0581, 8.0446], [5.7128, 5.6793, 8.6624], [3.8085, 0.0, 9.2802], [7.6171, 2.6212, 9.8981], [5.7128, -2.1843, 6.8089], [9.5214, 0.4369, 7.4267], [3.8085, -5.2424, 8.0446], [3.8085, -2.6212, 8.6624], [7.6171, 0.0, 9.2802], [5.7128, -5.6793, 9.8981], [7.6171, -3.4949, 6.5], [3.8085, 1.7475, 7.7357], [9.5214, -1.3106, 8.9713], [7.6171, -4.3687, 10.207], [5.7128, 4.8056, 6.5], [7.6171, 1.7475, 7.7357], [1.9043, -1.3106, 8.9713], [5.7128, 3.9318, 10.207], [3.8085, -3.4949, 6.5], [5.7128, -6.553, 7.7357], [5.7128, -1.3106, 8.9713], [3.8085, -4.3687, 10.207], [3.809, 5.235, 10.4933], [9.5167, -0.4427, 11.1422], [1.8861, 2.2056, 11.771], [7.6042, -3.4991, 12.3976], [7.6489, -0.888, 13.0745], [3.8113, 1.7872, 13.6558], [3.8118, 4.34, 14.211], [1.9225, 1.215, 15.3344], [7.6158, 5.2395, 10.4918], [1.8923, -0.4097, 11.126], [5.7254, 2.2115, 11.7846], [5.7287, 4.8102, 12.3844], [5.6934, 7.4063, 13.016], [7.6248, 1.7977, 13.6557], [7.5956, 4.493, 14.2661], [1.8748, -1.376, 14.8194], [5.6835, 1.2563, 15.3334], [5.7166, -3.0553, 10.4968], [5.7217, -0.4073, 11.1227], [9.5191, 2.2363, 11.7974], [3.8174, -3.4612, 12.3863], [3.8093, -0.8938, 12.9599], [5.6823, -6.5437, 13.6519], [5.7415, -3.8034, 14.273], [5.7836, -1.3826, 14.831], [9.5222, 1.4809, 15.3947], [9.5863, -0.5888, 16.3953], [3.8066, 0.91, 11.4459], [9.5339, -2.2212, 12.5698], [7.584, -5.2493, 13.9027], [5.6901, 8.2832, 15.0949], [7.628, 0.8937, 11.4623], [1.9065, -2.1613, 12.5641], [5.73, 3.098, 13.9118], [3.8215, -0.0608, 15.0151], [5.6948, -7.4071, 11.445], [5.7227, -2.1461, 12.572], [3.8124, -5.1196, 13.9366], [7.6249, 0.0836, 15.1477], [8.922, -1.9056, 14.8344]]}}}, "across [-110]": {"the hops in one period of r²SCAN's route, each in some orientation and sense": [7, 5, 2, 6, 1], "limiting hop": {"r²SCAN": 7, "PBEsol": 7, "RPBE": 7}, "migration barrier, eV": {"r²SCAN": 2.06, "PBEsol": 2.08, "RPBE": 1.75, "spread": "0.33 eV, or 17% of their mean size"}, "activation energy, with its formation, eV": {"r²SCAN": 3.41, "PBEsol": 3.03, "RPBE": 2.58, "spread": "0.82 eV, or 27% of their mean size"}, "rates": {"r²SCAN unstable mode, i THz": 3.4, "r²SCAN Vineyard prefactor from form 1, in the fixed cell, THz": 21.0, "log10 of the passages over one such saddle each way, per second, over the number of defects in the lowest form": {"100 °C": {"r²SCAN": -14.5, "PBEsol": -14.8, "RPBE": -10.3, "spread": 4.5}, "300 °C": {"r²SCAN": -4.8, "PBEsol": -5.0, "RPBE": -2.0, "spread": 3.0}, "400 °C": {"r²SCAN": -2.1, "PBEsol": -2.3, "RPBE": 0.2, "spread": 2.5}}}, "log10 of the defect's own diffusion coefficient at 300 °C, in cm²/s": {"r²SCAN": -18.7, "PBEsol": -19.5, "RPBE": -16.0}, "log10 of δD, in cm³/s": {"100 °C": {"r²SCAN": -52.9, "PBEsol": -48.9, "RPBE": -42.7, "spread": 10.2}, "300 °C": {"r²SCAN": -36.8, "PBEsol": -34.6, "RPBE": -30.3, "spread": 6.5}, "400 °C": {"r²SCAN": -32.4, "PBEsol": -30.7, "RPBE": -27.0, "spread": 5.4}}, "limiting saddle, in r²SCAN": {"moving atoms": [{"element": "Ni", "off the straight line": 0.49, "neighbours": {"Si": "1 at 2.15, 1 at 2.25", "Ni": "1 at 2.28, 1 at 2.46"}, "Bader charge": -0.26}, {"element": "Si", "off the straight line": 0.08, "neighbours": {"Ni": "1 at 2.15, 1 at 2.30, 1 at 2.39", "Si": "1 at 2.32"}, "Bader charge": 0.44}], "structure": {"elements, in order": "Si18Ni12Si27Ni13", "positions": [[9.5214, -2.1843, 6.8089], [1.9043, 0.4369, 7.4267], [7.6171, -5.2424, 8.0446], [7.6171, -2.6212, 8.6624], [0.0, 0.0, 9.2802], [3.8085, 2.6212, 9.8981], [1.9043, -2.1843, 6.8089], [5.7128, 0.4369, 7.4267], [5.7128, 3.0581, 8.0446], [5.7128, 5.6793, 8.6624], [3.8085, 0.0, 9.2802], [7.6171, 2.6212, 9.8981], [5.7128, -2.1843, 6.8089], [9.5214, 0.4369, 7.4267], [3.8085, -5.2424, 8.0446], [3.8085, -2.6212, 8.6624], [7.6171, 0.0, 9.2802], [5.7128, -5.6793, 9.8981], [7.6171, -3.4949, 6.5], [3.8085, 1.7475, 7.7357], [9.5214, -1.3106, 8.9713], [7.6171, -4.3687, 10.207], [5.7128, 4.8056, 6.5], [7.6171, 1.7475, 7.7357], [1.9043, -1.3106, 8.9713], [5.7128, 3.9318, 10.207], [3.8085, -3.4949, 6.5], [5.7128, -6.553, 7.7357], [5.7128, -1.3106, 8.9713], [3.8085, -4.3687, 10.207], [3.8099, 5.2352, 10.4855], [9.5308, -0.4032, 11.1129], [1.9135, 2.2332, 11.7882], [7.6216, -3.4213, 12.3215], [7.6189, -0.894, 12.9684], [3.7142, 1.7798, 13.7885], [3.8315, 4.4815, 14.2802], [9.5141, -1.4114, 14.8018], [7.6178, 5.235, 10.4957], [1.9064, -0.4249, 11.125], [5.6888, 2.2108, 11.8165], [5.7063, 4.7915, 12.3984], [5.7084, 7.4136, 12.9887], [7.6076, 1.7639, 13.6628], [7.6183, 4.3824, 14.2841], [1.8963, -1.5904, 14.81], [5.6817, 1.2016, 15.3544], [5.7121, -3.0636, 10.4941], [5.6982, -0.4064, 11.1196], [9.5274, 2.2146, 11.7964], [3.8171, -3.5044, 12.4024], [3.8066, -0.876, 13.0006], [5.7359, -6.5462, 13.697], [5.7268, -3.8507, 14.3187], [5.7246, -1.4095, 14.8085], [9.5511, 1.2053, 15.3367], [1.9544, 0.0323, 16.4674], [3.7965, 0.8966, 11.465], [9.5363, -2.1549, 12.5561], [7.6588, -5.0384, 13.8063], [5.7045, 8.1427, 15.1102], [7.6132, 0.8993, 11.4483], [1.9036, -2.1915, 12.5846], [5.7018, 3.0863, 13.9448], [3.8023, -0.1229, 15.1098], [5.7237, -7.3989, 11.4621], [5.7013, -2.1625, 12.5732], [3.8136, -5.216, 13.9257], [7.6189, -0.0665, 15.0318], [1.3526, 1.8524, 15.5038]]}}}}, "for reference, copper's adatom on (111), calculated alike": {"migration barrier, eV": {"r²SCAN": 0.05, "PBEsol": 0.05, "RPBE": 0.05}, "activation energy, with its formation, eV": {"r²SCAN": 0.94, "PBEsol": 0.99, "RPBE": 0.75}}, "doubts": ["In r²SCAN the Ni vacancy on (331) forms for under 0.15 eV, so in equilibrium this face wouldn't stay as it was cut.", "Some of these results are doubtful; see the notes after them."], "notes_on_the_results": {"doubts": ["In r²SCAN the Si adatom on (331) forms for under 0.15 eV, so in equilibrium this face wouldn't stay as it was cut."]}, "run_times": ["r²SCAN relaxation of the crystal, and its stresses in each functional, in the DFT code (3 atoms): 18 s on 16 vCPUs (AMD EPYC).", "r²SCAN relaxation of the clean face in the DFT code (23 atoms): 40 s on 16 vCPUs (Intel Xeon).", "r²SCAN relaxation, 10 runs (69 to 70 atoms): 9 to 14 s each on one H100.", "r²SCAN single point, with a search for lower electronic states, in the DFT code, 19 runs (69 to 70 atoms): 18 to 34 s each on one H100.", "PBEsol single point, with a search for lower electronic states, in the DFT code (69 atoms): 226 s on 16 vCPUs (Intel Xeon).", "RPBE single point, with a search for lower electronic states, in the DFT code (69 atoms): 261 s on 16 vCPUs (Intel Xeon).", "r²SCAN vibrations in the DFT code (69 atoms): 3,962 s on 16 vCPUs (Intel Xeon).", "search for forms and paths on a learned potential (70 atoms): 1,486 s on 16 vCPUs (Intel Xeon).", "r²SCAN single points on proposed structures in the DFT code, 9 runs (70 atoms): 11 to 21 s each on one H100.", "r²SCAN climbing-image elastic band in the DFT code, 15 runs (70 atoms): 23 to 48 s each on one H100.", "PBEsol single point, with a search for lower electronic states, in the DFT code, 18 runs (70 atoms): 12 to 22 s each on one H100.", "RPBE single point, with a search for lower electronic states, in the DFT code, 18 runs (70 atoms): 12 to 27 s each on one H100.", "r²SCAN vibrations, for some of the atoms, in the DFT code, 13 runs (70 atoms): 89 to 120 s each on one H100.", "search for forms and paths on a learned potential, 2 runs (70 atoms): 1,020 to 1,085 s each on 32 vCPUs (AMD EPYC, Intel Xeon)."]}